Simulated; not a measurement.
{"title": "Ti dissolved in IrSi", "series": ["Guests in IrSi, between the sites", "Guests in IrSi, on the Ir site", "Guests in IrSi, on the Si site", "Ti in silicides, between the sites", "Ti in silicides, on a metal's site", "Ti in silicides, on a non-metal's site"], "method": "Plane-wave PAW DFT in our DFT code, in a neutral periodic cell of the ideal crystal, of fixed size, at 0 K, with no zero-point energy or spin–orbit coupling. The learned potential PET-OMat-S 1.0 proposed starting structures, and gives none of the values. r²SCAN relaxed them with quicker settings: a 2×2×2 k-mesh, a smearing of 0.2 eV, coarser grids, larger cores for a host's late metals, and plane waves that fade out around 390 eV. r²SCAN's energies are single points at those structures, on a 6×6×5 mesh (interpolated from a coarser one) with that cutoff at 570 eV and a search for lower electronic and magnetic states, and are extrapolated from a smearing of 0.1 eV to none. PBEsol, RPBE and optB86b-vdW gave single points on the coarse mesh, with spin only where r²SCAN has moments and with those structures stretched to each one's own lattice, and take r²SCAN's correction for the mesh.", "definitions": "A solution energy is that of putting one guest atom in the crystal, and is positive where that costs energy. The guest comes from hexagonal close-packed Ti. A removed host atom goes to a reservoir at either of two limits. Each is where the host meets that pure element (face-centred cubic Ir; diamond-cubic Si) or, if that comes first, where the other element's vacancies cost nothing. Each method has its own limits, which are named as in r²SCAN. These are outer bounds, which ignore antisites, the host's other compounds and any that the guest would form. A relaxation volume is by how much the defect would swell the crystal at a fixed shape (which the bulk modulus also assumes), from the cell's pressure. The strain energy is roughly what that swelling would take off the solution energy, and hasn't been taken off. A route's highest saddle includes the making of any vacancy, and so is its activation energy in equilibrium, along its easiest direction. Routes and sites that aren't listed aren't compared, and may be lower.", "known_errors": "These solution energies haven't been checked against measurements. Interstitials' barriers in compounds haven't been checked against measurements. In compounds, activation energies were on average 51% off the measured ones, and 9 of 10 were too high. That misses our mark for the values. In tests, a final mesh 1.6 times as dense moved 9 solution energies by 0.03 eV on average (0.9% of their size, and 0.06 eV at most). Cells of twice the size moved 15 solution energies by 0.05 eV on average (1.4% of their size, and 0.19 eV at most). VASP in our DFT code's place moved 9 solution energies by 0.01 eV on average (0.3% of their size, and 0.03 eV at most).", "doubts": ["Some of these results are doubtful; see the notes after them."], "host": {"name": "IrSi", "structure": "MnP type", "space_group": "Pnma (62)", "r²SCAN lattice constants, Å": [5.54, 3.259, 6.265], "r²SCAN bulk modulus, GPa": 242, "supercell": "96 sites, at least 11.61 Å from their images", "formation energy, eV per atom": {"r²SCAN": -0.73, "PBEsol": -0.73, "RPBE": -0.66, "optB86b-vdW": -0.65}, "r²SCAN mean Bader charges, e": {"Ir": -1.32, "Si": 1.32}, "r²SCAN chemical potentials, in eV from the pure elements'": {"Ir-rich": {"Ir": 0.0, "Si": -1.46}, "Si-rich": {"Ir": -1.46, "Si": 0.0}}}, "sites": {"on the Ir site": {"solution energy, eV": {"against pure Ir": {"r²SCAN": -0.02, "PBEsol": -0.05, "RPBE": -0.03, "optB86b-vdW": -0.14}, "Ir-rich": {"r²SCAN": -0.02, "PBEsol": -0.05, "RPBE": -0.03, "optB86b-vdW": -0.14}, "Si-rich": {"r²SCAN": -1.48, "PBEsol": -1.51, "RPBE": -1.36, "optB86b-vdW": -1.43}}, "agreement": "r²SCAN, PBEsol, RPBE and optB86b-vdW put its value against pure Ir from -0.14 to -0.02 eV.", "in r²SCAN": {"guest's nearest atoms' distances, Å": {"Si": [2.55, 2.55, 2.58, 2.61, 2.63, 2.63], "Ir": [2.72, 2.77, 2.77, 2.8, 3.16, 3.16]}, "guest's Bader charge, e": 1.47, "guest's Bader volume, Å³": 9.1, "guest's moment, μB": 0.0, "relaxation volume, Å³": 2.8, "those distances in the perfect crystal, Å": {"Si": [2.4, 2.4, 2.44, 2.46, 2.56, 2.56], "Ir": [2.83, 2.83, 3.04, 3.04]}, "guest's distance from the site, Å": 0.17, "largest move of a host atom, Å": 0.25, "strain energy of the fixed cell, eV": 0.0, "atoms around the guest (x y z from it, Å)": "Si -1.04 1.60 1.69; Si -1.04 -1.60 1.69; Si -1.96 0.00 -1.68; Si 0.93 0.00 2.43; Si 1.85 -1.72 -0.75; Si 1.85 1.72 -0.75; Ir 2.64 0.00 0.66; Ir -0.03 -1.49 -2.33; Ir -0.03 1.49 -2.33; Ir -2.71 0.00 0.67; Ir 0.01 -3.15 0.18; Ir 0.01 3.15 0.18"}}, "on the Si site": {"solution energy, eV": {"against pure Si": {"r²SCAN": 0.38, "PBEsol": 0.67, "RPBE": 0.43, "optB86b-vdW": 0.35}, "Ir-rich": {"r²SCAN": -1.08, "PBEsol": -0.78, "RPBE": -0.9, "optB86b-vdW": -0.94}, "Si-rich": {"r²SCAN": 0.38, "PBEsol": 0.67, "RPBE": 0.43, "optB86b-vdW": 0.35}}, "agreement": "r²SCAN, PBEsol, RPBE and optB86b-vdW put its value against pure Si from 0.35 to 0.67 eV, a spread of 84% of r²SCAN's value.", "in r²SCAN": {"guest's nearest atoms' distances, Å": {"Ir": [2.46, 2.46, 2.62, 2.62, 2.63, 2.65], "Si": [2.81, 2.81]}, "guest's Bader charge, e": 1.6, "guest's Bader volume, Å³": 8.9, "guest's moment, μB": 0.0, "relaxation volume, Å³": 4.2, "those distances in the perfect crystal, Å": {"Ir": [2.4, 2.4, 2.44, 2.46, 2.56, 2.56], "Si": [2.71, 2.71]}, "guest's distance from the site, Å": 0.31, "largest move of a host atom, Å": 0.28, "strain energy of the fixed cell, eV": 0.01, "atoms around the guest (x y z from it, Å)": "Ir -1.03 -1.90 1.19; Ir -1.03 1.90 1.18; Ir -0.97 -0.01 -2.43; Ir 1.77 -1.85 0.57; Ir 1.77 1.86 0.57; Ir 1.80 -0.03 -1.94; Si -1.97 1.67 -1.09; Si -1.98 -1.67 -1.08; Si -2.67 0.00 1.93; Si 2.71 0.00 1.90; Si 0.03 -3.33 -0.37; Si 0.03 3.34 -0.37; Si 0.78 -1.67 2.82; Si 0.78 1.68 2.83"}}, "added, as an interstitial": {"solution energy, eV": {"r²SCAN": 0.99, "PBEsol": 1.3, "RPBE": 0.92, "optB86b-vdW": 0.94}, "agreement": "r²SCAN, PBEsol, RPBE and optB86b-vdW put it from 0.92 to 1.30 eV, a spread of 38% of r²SCAN's value.", "in r²SCAN": {"form": "The guest is on a site of Ir, 0.07 Å from its centre. An atom of Ir (2.6 Å from the guest) lies off the sites, 2.23 Å from an atom of Si.", "guest's nearest atoms' distances, Å": {"Ir": [2.55, 2.71, 2.85, 2.85, 2.85], "Si": [2.62, 2.66, 2.66, 2.83, 2.83, 2.87]}, "guest's Bader charge, e": 1.61, "guest's Bader volume, Å³": 9.4, "guest's moment, μB": 0.0, "relaxation volume, Å³": 23.2, "atoms around the guest (x y z from it, Å)": "Ir 0.98 0.00 2.35; Si 1.92 0.00 -1.78; Si -1.85 1.70 -0.86; Si -1.85 -1.71 -0.86; Ir -2.65 0.00 0.57; Si 1.04 2.10 1.59; Si 1.04 -2.10 1.58; Ir -0.01 1.48 -2.43; Ir -0.01 -1.49 -2.43; Ir 2.82 0.00 0.47; Si -1.31 0.00 2.55; Ir -0.06 3.33 0.01; Ir -0.06 -3.34 0.01", "strain energy of the fixed cell, eV": 0.3}}}, "compared": {"Ir-rich": {"lowest of these sites": {"r²SCAN": "Si site", "PBEsol": "Si site", "RPBE": "Si site", "optB86b-vdW": "Si site"}, "each route's highest saddle over the guest on its lowest site, eV": {"as an interstitial": {"r²SCAN": 3.38, "PBEsol": 3.27, "RPBE": 3.08, "optB86b-vdW": 3.07}, "by Ir vacancies": {"r²SCAN": 5.92, "PBEsol": 5.6, "RPBE": 5.26, "optB86b-vdW": 5.2}}, "lowest of these routes": {"r²SCAN": "as an interstitial", "PBEsol": "as an interstitial", "RPBE": "as an interstitial", "optB86b-vdW": "as an interstitial"}}, "Si-rich": {"lowest of these sites": {"r²SCAN": "Ir site", "PBEsol": "Ir site", "RPBE": "Ir site", "optB86b-vdW": "Ir site"}, "each route's highest saddle over the guest on its lowest site, eV": {"as an interstitial": {"r²SCAN": 3.78, "PBEsol": 3.99, "RPBE": 3.54, "optB86b-vdW": 3.55}, "by Ir vacancies": {"r²SCAN": 3.4, "PBEsol": 3.41, "RPBE": 3.06, "optB86b-vdW": 3.1}}, "lowest of these routes": {"r²SCAN": "by Ir vacancies", "PBEsol": "by Ir vacancies", "RPBE": "by Ir vacancies", "optB86b-vdW": "by Ir vacancies"}}}, "notes_on_the_results": {"doubts": ["The route by Ir vacancies has doubts, which its own record lists."]}, "run_times": ["r²SCAN relaxation of the perfect supercell, in our DFT code (96 atoms): 40 s on 16 vCPUs (AMD EPYC).", "r²SCAN single points at the full cutoff, on the fine mesh with a search for lower electronic states, and on the coarse mesh, in our DFT code, 9 runs (96 to 97 atoms): 30 to 50 s each on one H100.", "single points in PBEsol, RPBE, optB86b-vdW, in our DFT code, 4 runs (96 to 97 atoms): 12 to 42 s each on one H100.", "relaxations of a reference crystal or molecule in each functional, in our DFT code, 8 runs (1 to 8 atoms): 8 to 105 s each on 8 vCPUs (AMD EPYC).", "a search for single sites' forms with the learned potential PET-OMat-S 1.0, which only proposes structures, 2 runs (96 atoms): 52 to 56 s each on 4 vCPUs (AMD EPYC).", "r²SCAN relaxations of one site, in our DFT code, 2 runs (96 atoms): 121 to 129 s each on 8 vCPUs (AMD EPYC 9755, Intel Xeon 6975P-C).", "a search for forms and paths with the learned potential PET-OMat-S 1.0, which only proposes structures (97 atoms): 1,350 s on 8 vCPUs (AMD EPYC).", "a stretch of the search for the lowest path, which is many r²SCAN relaxations and elastic bands, in our DFT code (97 atoms): 324 s on one H100."]}